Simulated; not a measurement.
{"title": "GeCl₂(g) + H* → GeHCl₂*, at a surface Sn atom next to Ge on H-covered Ge(001)-2×1", "sort": "insertion in a surface bond", "process": "epitaxy on Ge from the vapour, or its doping, pretreatment or contamination", "equation": "GeCl₂(g) + H* → GeHCl₂*", "surface": "H-covered Ge(001)-2×1: rows of dimers, eight to a cell. Each dangling bond bears H. The site is the two atoms of one dimer (Sn and Ge), which each bear H. The step takes place at the first of those two atoms. In the equation, * marks a group on the surface.", "molecules": ["dichlorogermylene"], "series": [{"series": "insertion in a surface bond, as the reaction changes (crystal: Ge; face: (001)-2×1; cover of the other sites: H; at a surface Sn atom next to Ge)", "what_changes": "the reaction", "here": "GeCl₂(g) + H* → GeHCl₂*"}, {"series": "insertion in a surface bond, as the site's atoms change (reaction: GeCl₂(g) + H* → GeHCl₂*; crystal: Ge; face: (001)-2×1; cover of the other sites: H)", "what_changes": "the site's atoms", "here": "at a surface Sn atom next to Ge"}], "method": {"slab": "The slab has 7 atomic layers, and was built at the bulk's r²SCAN+rVV10 lattice constants. Its lowest two layers are held, as is the underside's ending of H. The top's reconstruction and cover were chosen, and weren't tested against others. For this record DFT relaxed all but the 64 held atoms of the slab's 160 (SnGe₁₁₁H₄₈), in a periodic cell of 16.00 by 16.00 Å at 90° (2.56 nm²) that is 27.5 Å high.", "dft": "Plane-wave PAW DFT in our DFT code, with a cutoff of 510 eV (around which the plane waves fade out), the single k-point (0.25, 0.25), Gaussian smearing of 0.02 eV and a dipole correction. Each gas is one molecule in a box, at the same cutoff. Structures were converged on r²SCAN+rVV10's own forces, to 0.03 eV/Å unless a doubt says otherwise, by our optimiser, in which a learned potential only chooses the next point. Each energy is then a single point with a search for lower electronic states, magnetic ones included. The values in HSE06-D3(BJ), rev-vdW-DF2, RPBE and ωB97M-V are such single points on r²SCAN+rVV10's structures, and not those methods' own minima or saddles. RPBE has no dispersion term, so can put a state that dispersion binds, as it does a large adsorbed molecule, far too high.", "search": "Paths were searched with the potential PET-MAD (PET-MAD-S 1.6, learned from r²SCAN without spin), with D3(BJ) added. From 1 choice of reacting atoms it relaxed 110 poses with the bonds half made, tried to climb from 18 of them to saddles, and drove the bonds from 10 other starts, and found 15 paths, repeats included. 3 of the lowest paths were then tried in DFT. The record gives one that runs downhill from the gas if there is one, and otherwise the lowest, preferring those without side reactions. Each saddle has a negative curvature in DFT, and was followed down on both sides. A lower path, or another reaction altogether, may exist. Any barrier between the gas and the path's start wasn't searched for in DFT.", "clusters": "A value “on a cluster” is the slab's in ωB97M-V, plus the named method's less ωB97M-V's on H10Cl2Ge4Sn, which is cut from each structure around the reacting atoms, with H on its 8 cut bonds. A gas is its own cluster. Those runs are our DFT code's, all-electron and scalar-relativistic, with the functionals in x2c-TZVPPall with added diffuse functions, and with no counterpoise correction. CCSD(T) is on restricted Hartree–Fock orbitals, with a frozen core and frozen natural orbitals, in x2c-TZVPPall, and MP2 adds the step to x2c-QZVPPall with diffuse functions, without extrapolating. Whatever the cluster leaves out, such as most of a molecule's binding by dispersion, stays the hybrid's. As a test of the cut, the change from r²SCAN+rVV10 to ωB97M-V in the barrier differs by 0.07 eV between cluster and slab, or 7% of that value.", "zero_point_terms": "They are harmonic, from the vibrations of 9 atoms at and around the reacting bonds, with all the others held. Each is for r²SCAN+rVV10's own states, and needn't suit a method whose value is between others.", "warnings": "The optimiser's points go through the program's interface for dynamics, which can warn of a trajectory's energy whenever the search jumps to an unrelated structure. A real change of electronic state at a given structure shows against its single point, and is then listed as a doubt."}, "known_errors": ["This sort of step hasn't been checked against measurements. Where 17 of our saddles' energies from the gas were set against experiments, mostly for small molecules on silicon and metals, r²SCAN+rVV10 was off by 0.38 eV on average (70% of their mean size), and too low in 16. On the same structures the error was 0.30 eV (55%) in rev-vdW-DF2, 0.28 eV (51%) in RPBE.", "In 94 random steps of this kind, a second search with two to four times the tries found a path more than 0.1 eV lower, or one with no barrier, in 6, where barriers averaged 1.0 eV. Six slower ones hadn't ended, and neither search can find a mechanism that wasn't among its routes.", "On our structures, mostly of non-metals, VASP's single points repeated 133 of r²SCAN+rVV10's barriers to 0.008 eV on average (1% of their mean size), and 159 reaction energies to 0.012 eV (1%). A finer k-mesh moved such values by under 0.01 eV on average (under 1%), and by 0.17 eV at most.", "Energies are electronic ones, extrapolated to no smearing, with no zero-point, thermal or entropy terms and no spin–orbit coupling. They hold for this slab and coverage, and the slab's size wasn't varied for this case."], "reacting_bonds": {"site_and_mechanism": "the Ge atom enters the Sn–H bond", "bonds_to_form": ["Ge161–Sn11", "Ge161–H159"], "bonds_to_break": ["Sn11–H159"]}, "outcome": "One saddle was found on the path.", "values": [{"quantity": "barrier", "definition": "The energy of the saddle less that of the adsorbed complex. The path itself starts 0.05 eV above the latter, and no barrier between those two was calculated.", "eV": {"r²SCAN+rVV10": 0.98, "CCSD(T) on a cluster": 1.09, "HSE06-D3(BJ)": 1.03, "rev-vdW-DF2": 1.01, "RPBE": 0.78, "ωB97M-V": 1.17}, "agreement": "The slab's 4 methods with dispersion span 0.19 eV, or 19% of r²SCAN+rVV10's value.", "zero_point_term_to_add_eV": {"r²SCAN+rVV10": -0.02}}, {"quantity": "saddle's energy from the gas", "definition": "The energy of the saddle less that of the reactants apart. It's negative where the saddle lies below the gas's level.", "eV": {"r²SCAN+rVV10": 0.15, "CCSD(T) on a cluster": 0.35, "HSE06-D3(BJ)": 0.09, "rev-vdW-DF2": 0.3, "RPBE": 0.88, "ωB97M-V": 0.45}, "agreement": "The slab's 4 methods with dispersion agree on the sign, and span 0.36 eV, or 240% of r²SCAN+rVV10's value. RPBE, without dispersion, has the same sign as r²SCAN+rVV10.", "zero_point_term_to_add_eV": {"r²SCAN+rVV10": 0.01}}, {"quantity": "reverse barrier", "definition": "The energy of the saddle less that of the path's end.", "eV": {"r²SCAN+rVV10": 1.48, "CCSD(T) on a cluster": 1.65, "HSE06-D3(BJ)": 1.56, "rev-vdW-DF2": 1.31, "RPBE": 1.26, "ωB97M-V": 1.65}, "agreement": "The slab's 4 methods with dispersion span 0.34 eV, or 23% of r²SCAN+rVV10's value.", "zero_point_term_to_add_eV": {"r²SCAN+rVV10": -0.06}}, {"quantity": "largest rise", "definition": "Each method's own largest rise from one state to a later one, between the reactants and the products, among the states that it calculated. In r²SCAN+rVV10 it's from the adsorbed complex to the saddle.", "eV": {"r²SCAN+rVV10": 0.98, "CCSD(T) on a cluster": 1.09, "HSE06-D3(BJ)": 1.03, "rev-vdW-DF2": 1.01, "RPBE": 0.88, "ωB97M-V": 1.17}, "agreement": "The slab's 4 methods with dispersion span 0.19 eV, or 19% of r²SCAN+rVV10's value.", "zero_point_term_to_add_eV": {"r²SCAN+rVV10": -0.02}}, {"quantity": "adsorption energy", "definition": "The energy of the adsorbed complex less that of the reactants apart. It's negative where the gas binds, before it reacts. Only places near the reacting sites were searched.", "eV": {"r²SCAN+rVV10": -0.83, "CCSD(T) on a cluster": -0.74, "HSE06-D3(BJ)": -0.94, "rev-vdW-DF2": -0.71, "RPBE": 0.1, "ωB97M-V": -0.72}, "agreement": "The slab's 4 methods with dispersion agree on the sign, and span 0.23 eV, or 28% of r²SCAN+rVV10's value. RPBE, without dispersion, has the opposite sign to r²SCAN+rVV10.", "zero_point_term_to_add_eV": {"r²SCAN+rVV10": 0.03}}, {"quantity": "reaction energy", "definition": "The energy of the path's end less that of the reactants apart. It's negative where the step releases energy. The product is the minimum in which this path ends, and may not be the lowest.", "eV": {"r²SCAN+rVV10": -1.32, "CCSD(T) on a cluster": -1.29, "HSE06-D3(BJ)": -1.48, "rev-vdW-DF2": -1.0, "RPBE": -0.38, "ωB97M-V": -1.2}, "agreement": "The slab's 4 methods with dispersion agree on the sign, and span 0.48 eV, or 36% of r²SCAN+rVV10's value. RPBE, without dispersion, has the same sign as r²SCAN+rVV10.", "zero_point_term_to_add_eV": {"r²SCAN+rVV10": 0.07}}], "rate_constants": {"about": "log₁₀ of rates in s⁻¹ over one saddle at one site, by harmonic transition-state theory. Each takes its method's energies, and r²SCAN+rVV10's quantum vibrations of the atoms that the zero-point terms cover, with those under 50 cm⁻¹ raised to that. The spread is that of the methods with dispersion. It isn't the whole error, since tunnelling, other paths, anharmonic motion and the other atoms' entropy are left out. None is given where a barrier is too low for the theory, or from a molecule that the method binds by under 3kT. They haven't been checked against measurements, and aren't rates of growth or etching.", "tables": [{"of": "From the gas over the saddle. It's for a free site and an ideal gas at 1 Torr, and holds while adsorbed molecules mostly desorb again. None is given where they would mostly fill the site.", "rates": [{"celsius": 300, "log10_per_second": {"r²SCAN+rVV10": -0.8, "CCSD(T) on a cluster": -2.6, "HSE06-D3(BJ)": -0.3, "rev-vdW-DF2": -2.2, "RPBE": -7.2, "ωB97M-V": -3.4}, "spread_in_decades": 3.1}, {"celsius": 400, "log10_per_second": {"r²SCAN+rVV10": -0.5, "CCSD(T) on a cluster": -2.0, "HSE06-D3(BJ)": 0.0, "rev-vdW-DF2": -1.6, "RPBE": -5.9, "ωB97M-V": -2.7}, "spread_in_decades": 2.7}, {"celsius": 500, "log10_per_second": {"r²SCAN+rVV10": -0.2, "CCSD(T) on a cluster": -1.5, "HSE06-D3(BJ)": 0.2, "rev-vdW-DF2": -1.2, "RPBE": -5.0, "ωB97M-V": -2.2}, "spread_in_decades": 2.4}]}, {"of": "From the adsorbed complex over the saddle. The molecule can desorb instead, so this doesn't rank gases by how readily they react.", "rates": [{"celsius": 300, "log10_per_second": {"r²SCAN+rVV10": 4.1, "CCSD(T) on a cluster": 3.1, "HSE06-D3(BJ)": 3.6, "rev-vdW-DF2": 3.8, "RPBE": null, "ωB97M-V": 2.4}, "spread_in_decades": 1.7}, {"celsius": 400, "log10_per_second": {"r²SCAN+rVV10": 5.4, "CCSD(T) on a cluster": 4.5, "HSE06-D3(BJ)": 5.0, "rev-vdW-DF2": 5.1, "RPBE": null, "ωB97M-V": 3.9}, "spread_in_decades": 1.5}, {"celsius": 500, "log10_per_second": {"r²SCAN+rVV10": 6.3, "CCSD(T) on a cluster": 5.6, "HSE06-D3(BJ)": 6.0, "rev-vdW-DF2": 6.1, "RPBE": null, "ωB97M-V": 5.1}, "spread_in_decades": 1.2}]}, {"of": "Backwards from the path's end over the saddle.", "rates": [{"celsius": 300, "log10_per_second": {"r²SCAN+rVV10": 0.3, "CCSD(T) on a cluster": -1.2, "HSE06-D3(BJ)": -0.5, "rev-vdW-DF2": 1.8, "RPBE": 2.2, "ωB97M-V": -1.2}, "spread_in_decades": 3.0}, {"celsius": 400, "log10_per_second": {"r²SCAN+rVV10": 2.2, "CCSD(T) on a cluster": 0.9, "HSE06-D3(BJ)": 1.5, "rev-vdW-DF2": 3.4, "RPBE": 3.8, "ωB97M-V": 0.9}, "spread_in_decades": 2.5}, {"celsius": 500, "log10_per_second": {"r²SCAN+rVV10": 3.6, "CCSD(T) on a cluster": 2.5, "HSE06-D3(BJ)": 3.0, "rev-vdW-DF2": 4.7, "RPBE": 5.0, "ωB97M-V": 2.4}, "spread_in_decades": 2.3}]}]}, "states": {"about": "All of these are r²SCAN+rVV10's, unless a key names another method. An atom's number is its place in the cell, and a bonded neighbour is any atom within about 1.3 times the sum of the covalent radii, which at a saddle can be a mere contact. Energies count from the surface before the step, with any arriving gas far away. An imaginary wavenumber is from DFT's curvature along a direction that the optimiser's model gave, so its size is a lower limit. Stiff vibrations are the harmonic ones above 1300 cm⁻¹, of the atoms around the reacting bonds alone. Bader's charges are left out where their basins were doubtful, and on a slab with covalent bonds between like atoms, where their signs can mislead. Löwdin's are on another scale, and are too positive by the electrons that their orbitals miss, as their mean shows. A slab's gap and edges are those of the whole thin slab at its k-points, surface states and underside included, so they aren't the material's own. Those points omit Γ, so they can overstate even the slab's gap, and serve only to compare states. Where a molecule has no bound empty level, its LUMO is a state of its box. The dipole is the whole cell's, and is positive where its positive end is on top.", "in_order": [{"state": "the surface before the step", "is": "a minimum", "lengths_Å": {"Sn11–H159": 1.72}, "stiff_vibrations_per_cm": [1851, 2051], "bonded_neighbours_Å": {"Sn11": "H159 1.72, Ge23 2.61, Ge27 2.61, Ge12 2.67", "H159": "Sn11 1.72"}, "loewdin_charges_e": {"Sn11": 0.34, "H159": -0.07, "mean of all atoms": 0.03}, "gap_eV": {"r²SCAN+rVV10": 1.78, "HSE06-D3(BJ)": 2.17}, "band_edges_from_the_vacuum_eV": {"r²SCAN+rVV10": {"highest_filled": -5.12, "lowest_empty": -3.34}, "HSE06-D3(BJ)": {"highest_filled": -5.29, "lowest_empty": -3.12}}, "dipole_e_Å": 0.19}, {"state": "the arriving gas", "is": "a molecule of GeCl₂", "bonded_neighbours_Å": {"Ge161": "Cl162 2.18, Cl163 2.18"}, "loewdin_charges_e": {"Ge161": 0.61, "mean of all atoms": 0.05}, "homo_lumo_gap_eV": {"r²SCAN+rVV10": 3.62, "HSE06-D3(BJ)": 4.37}}, {"state": "the adsorbed complex", "is": "a minimum off the path, the lowest that was found with the gas whole, which may lie at another site", "energy_eV": -0.83, "lengths_Å": {"Ge161–H159": 1.81, "Ge161–Sn11": 3.45}, "stiff_vibrations_per_cm": [1465, 2058], "bonded_neighbours_Å": {"Sn11": "H159 1.84, Ge27 2.60, Ge23 2.60, Ge12 2.66", "H159": "Ge161 1.81, Sn11 1.84", "Ge161": "H159 1.81, Cl162 2.25, Cl163 2.25"}, "loewdin_charges_e": {"Sn11": 0.45, "H159": -0.11, "Ge161": 0.5, "mean of all atoms": 0.03}, "gap_eV": {"r²SCAN+rVV10": 1.72, "HSE06-D3(BJ)": 2.11}, "dipole_e_Å": 0.15}, {"state": "the path's start", "is": "a minimum", "energy_eV": -0.77, "lengths_Å": {"Ge161–Sn11": 3.43, "Ge161–H159": 1.82, "Sn11–H159": 1.84}}, {"state": "the saddle", "is": "a saddle", "energy_eV": 0.15, "lengths_Å": {"Ge161–Sn11": 2.7, "Ge161–H159": 1.71, "Sn11–H159": 2.23}, "angles_deg": {"H159–Sn11–Ge161": 39, "Sn11–H159–Ge161": 86}, "imaginary_wavenumber_per_cm": 233, "stiff_vibrations_per_cm": [1423, 2068], "bonded_neighbours_Å": {"Sn11": "Ge27 2.60, Ge23 2.62, Ge12 2.68, Ge161 2.70", "H159": "Ge161 1.71", "Ge161": "H159 1.71, Cl163 2.19, Cl162 2.22, Sn11 2.70"}, "loewdin_charges_e": {"Sn11": 0.41, "H159": -0.07, "Ge161": 0.37, "mean of all atoms": 0.03}, "gap_eV": {"r²SCAN+rVV10": 1.43, "HSE06-D3(BJ)": 1.82}, "dipole_e_Å": -0.45}, {"state": "the path's end", "is": "a minimum", "energy_eV": -1.32, "lengths_Å": {"Ge161–Sn11": 2.62, "Ge161–H159": 1.53, "Sn11–H159": 3.75}, "stiff_vibrations_per_cm": [2053, 2096], "bonded_neighbours_Å": {"Sn11": "Ge23 2.61, Ge27 2.61, Ge161 2.62, Ge12 2.67", "H159": "Ge161 1.53", "Ge161": "H159 1.53, Cl162 2.18, Cl163 2.18, Sn11 2.62"}, "loewdin_charges_e": {"Sn11": 0.23, "H159": -0.02, "Ge161": 0.61, "mean of all atoms": 0.03}, "gap_eV": {"r²SCAN+rVV10": 1.77, "HSE06-D3(BJ)": 2.16}, "dipole_e_Å": 0.08}]}, "structures": {"about": "Positions in Å of the reacting groups and the atoms that hold them, with the vacuum along +z. The slab is periodic in its plane, so two bonded atoms may be printed a cell apart. The minima and saddles are r²SCAN+rVV10's.", "the path's start": "Sn11 8.78 7.98 15.41; Ge12 11.44 7.99 15.39; Ge23 8.08 5.89 14.03; Ge27 8.07 10.12 14.11; H159 8.11 7.76 17.11; Ge161 7.66 8.76 18.56; Cl162 6.19 9.99 17.39; Cl163 9.52 10.00 18.34", "the saddle": "Sn11 8.77 8.02 15.39; Ge12 11.45 8.00 15.40; Ge23 8.07 5.87 14.04; Ge27 8.07 10.13 14.04; H159 8.63 9.14 17.31; Ge161 7.17 8.30 17.56; Cl162 5.97 10.17 17.49; Cl163 7.58 7.95 19.68", "the path's end": "Sn11 8.76 8.00 15.46; Ge12 11.43 8.00 15.38; Ge23 8.09 5.91 14.06; Ge27 8.08 10.09 14.06; H159 8.01 8.00 19.13; Ge161 7.42 8.00 17.72; Cl162 6.10 9.72 17.67; Cl163 6.11 6.26 17.66"}, "run_times": ["relaxations with the learned potential PET-MAD and D3(BJ) (160 atoms): 27 s on 8 vCPUs (AMD EPYC).", "search for the step's paths with the learned potential PET-MAD and D3(BJ) (163 atoms): 4,330 s on 16 vCPUs (AMD EPYC).", "r²SCAN+rVV10 relaxation in our DFT code, with the learned potential PET-MAD choosing the steps, 4 runs (160 to 163 atoms): 115 to 201 s each on 16 vCPUs (AMD EPYC, Intel Xeon 6975P-C).", "r²SCAN+rVV10 single point in our DFT code, with a search for lower electronic states, 7 runs (160 to 163 atoms): 228 to 868 s each on 16 vCPUs (AMD EPYC, Intel Xeon, Intel Xeon 6975P-C).", "r²SCAN+rVV10 relaxation of a molecule in our DFT code, with the learned potential PET-MAD choosing the steps (3 atoms): 22 s on 8 vCPUs (Intel Xeon).", "r²SCAN+rVV10 single point of a molecule in our DFT code, with a search for lower electronic states (3 atoms): 21 s on 8 vCPUs (AMD EPYC).", "r²SCAN+rVV10 search for saddles and their ends in our DFT code, with the learned potential PET-MAD choosing the steps (163 atoms): 4,955 s on 16 vCPUs (Intel Xeon).", "rev-vdW-DF2 single point of a molecule in our DFT code, with a search for lower electronic states (3 atoms): 19 s on 8 vCPUs (AMD EPYC).", "RPBE single point of a molecule in our DFT code, with a search for lower electronic states (3 atoms): 12 s on 8 vCPUs (AMD EPYC).", "HSE06-D3(BJ) single point of a molecule in our DFT code, with a search for lower electronic states (3 atoms): 21 s on 8 vCPUs (AMD EPYC).", "ωB97M-V single point of a molecule in our DFT code, with a search for lower electronic states (3 atoms): 47 s on 8 vCPUs (AMD EPYC).", "rev-vdW-DF2 single point in our DFT code, with a search for lower electronic states (160 atoms): 245 s on 16 vCPUs (AMD EPYC).", "RPBE single point in our DFT code, with a search for lower electronic states (160 atoms): 249 s on 16 vCPUs (Intel Xeon).", "a run of our DFT code that needed more memory, 2 runs (160 atoms): 667 to 1,033 s each on 16 vCPUs (AMD EPYC, Intel Xeon).", "HSE06-D3(BJ) single point in our DFT code, with a search for lower electronic states (160 atoms): 2,155 s on 32 vCPUs (Intel Xeon).", "ωB97M-V single point in our DFT code, with a search for lower electronic states (160 atoms): 3,157 s on 32 vCPUs (AMD EPYC).", "rev-vdW-DF2 single points on 3 structures in our DFT code, with a search for lower electronic states (163 atoms): 1,452 s on 16 vCPUs (Intel Xeon).", "RPBE single points on 3 structures in our DFT code, with a search for lower electronic states (163 atoms): 2,034 s on 16 vCPUs (Intel Xeon).", "HSE06-D3(BJ) single points on 3 structures in our DFT code, with a search for lower electronic states (163 atoms): 133 s on one H100.", "ωB97M-V single points on 3 structures in our DFT code, with a search for lower electronic states (163 atoms): 395 s on one H100.", "r²SCAN+rVV10 force constants by finite differences in our DFT code, 4 runs (160 to 163 atoms): 1,345 to 4,907 s each on 16 vCPUs (AMD EPYC, Intel Xeon).", "r²SCAN+rVV10 force constants by finite differences in our DFT code (3 atoms): 50 s on 8 vCPUs (AMD EPYC).", "single points of a molecule or a capped cluster in HSE06-D3(BJ), ωB97M-V, r²SCAN+rVV10, in a triple-zeta basis, in our DFT code, 5 runs (3 to 17 atoms): 7 to 58 s each on 8 vCPUs (AMD EPYC, AMD EPYC 9755, Intel Xeon).", "CCSD(T) of a molecule or a capped cluster in a triple-zeta basis, with MP2 in a quadruple-zeta one, in our DFT code (14 atoms): 44 s on 16 vCPUs (Intel Xeon).", "CCSD(T) of a molecule or a capped cluster in a triple-zeta basis, with MP2 in a quadruple-zeta one, in our DFT code (3 atoms): 14 s on 8 vCPUs (AMD EPYC 9755).", "CCSD(T) of a molecule or a capped cluster in a triple-zeta basis, with MP2 in a quadruple-zeta one, in our DFT code, 3 runs (17 atoms): 59 to 275 s each on 32 vCPUs (AMD EPYC, Intel Xeon)."]}